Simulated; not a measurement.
{"formula": "Ca12Al14O33", "space_group": "I-4", "property": "relaxed structure and ground state", "method": {"name": "r²SCAN+D3", "program": "dft", "in_general": "The crystal is relaxed with density functional theory in a plane-wave PAW code, using r²SCAN+D3, with spin. That is r²SCAN, a meta-GGA functional, with the D3(BJ) correction for dispersion forces. DFT starts from a learned potential's guess (PET-MAD or PET-OMat) where that lies near the starting structure, and from the starting structure too where the guess goes far. A few collinear magnetic orders are tried wherever a moment survives, and the relaxation keeps the starting symmetry unless such an order lowers it. All this is at 0 K, for perfectly ordered crystals, without zero-point energy, spin–orbit coupling or a Hubbard U. D3 adds an attraction between pairs of atoms, whose strength goes by their elements and their numbers of neighbours. It is used with Becke–Johnson damping and without its three-body term. D4 has one, but its pair terms differ too, since they depend on charges and have other fitted numbers. In the binding between layers, chains or molecules, that difference outweighed the triples in about half of 38 crystals that we compared. For some elements the pairs' strength can change abruptly with the number of neighbours, which put steps of up to 75 meV per atom in the energies of their measured crystals as we scaled the cells. Such steps turned up with Cr, Mn, Fe, Co, Ni, Ge, Mo, Tc, Ru, Pd, In, Sn, W, Re, Tl and Pb, though seldom with some of them.", "caveats": ["The real crystal has an extra oxide ion in a sixth of its cages, at random. This is an ordered model of it."]}, "values": {"volume_Å3_per_atom": 14.4, "density_g_per_cm3": 2.71, "formation_energy_eV_per_atom": -3.321, "band_gap_eV": 2.27, "least_direct_gap_eV": 2.27, "magnetic_order": "none"}, "structure": {"cell": {"a": 11.964, "c": 11.867}, "sites": [["Ca", "4e", 0, 0, 0.3208], ["Ca", "4f", 0, 0.5, 0.5148], ["Ca", "8g", 0.111, 0.2469, 0.1224], ["Ca", "8g", 0.1354, 0.7546, 0.6232], ["Al", "2a", 0, 0, 0], ["Al", "2c", 0, 0.5, 0.25], ["Al", "8g", 0.0163, 0.769, 0.8566], ["Al", "8g", 0.0182, 0.7304, 0.3923], ["Al", "8g", 0.126, 0.2504, 0.6257], ["O", "2b", 0, 0, 0.5], ["O", "8g", 0.0356, 0.1914, 0.7233], ["O", "8g", 0.0375, 0.3082, 0.5248], ["O", "8g", 0.0585, 0.5971, 0.341], ["O", "8g", 0.0596, 0.893, 0.921], ["O", "8g", 0.0678, 0.3184, 0.9364], ["O", "8g", 0.069, 0.1936, 0.3064], ["O", "8g", 0.1471, 0.7111, 0.8154], ["O", "8g", 0.1536, 0.7795, 0.4277]], "relaxed_in": "r²SCAN+D3", "starting_structure": "a calculated one from the Alexandria database", "before_relaxation": {"space_group": "I-4", "cell": {"a": 12.117, "c": 12.015}, "sites": [["Ca", "4e", 0, 0, 0.3227], ["Ca", "4f", 0, 0.5, 0.5141], ["Ca", "8g", 0.1116, 0.2468, 0.1232], ["Ca", "8g", 0.1354, 0.7535, 0.6234], ["Al", "2a", 0, 0, 0], ["Al", "2c", 0, 0.5, 0.25], ["Al", "8g", 0.0167, 0.7694, 0.857], ["Al", "8g", 0.0179, 0.7304, 0.3927], ["Al", "8g", 0.1258, 0.2504, 0.6257], ["O", "2b", 0, 0, 0.5], ["O", "8g", 0.0352, 0.1921, 0.7234], ["O", "8g", 0.037, 0.3082, 0.5253], ["O", "8g", 0.0578, 0.5972, 0.3412], ["O", "8g", 0.0599, 0.8933, 0.9209], ["O", "8g", 0.0672, 0.3179, 0.9366], ["O", "8g", 0.0697, 0.1941, 0.3074], ["O", "8g", 0.1475, 0.7116, 0.8161], ["O", "8g", 0.1533, 0.7797, 0.4272]]}}, "notes_on_the_results": {"notes": ["Relaxed Ca₁₂Al₁₄O₃₃: space group I-4, 59 atoms in the primitive cell, 14.40 Å³ per atom, 2.71 g/cm³", "Neighbours: Ca1 has 5 O (1 at 2.13, 2 at 2.39 and 2 at 2.47 Å) [distorted CaO₅ square pyramid; 2 more O at 3.22 Å]. Ca2, Ca3 and Ca4 have 6 O at 2.30 to 2.55 Å [distorted CaO₆ trigonal prism]. Al1, Al2, Al3, Al4 and Al5 have 4 O at 1.72 to 1.78 Å [AlO₄ tetrahedron, angles 98 to 121°]. O1 has 2 Ca at 2.13 Å (180° apart). O2, O3, O4, O8 and O9 have 2 Al at 1.73 to 1.78 Å (135 to 138° apart) and 2 Ca at 2.34 to 2.55 Å. O5 has 2 Al at 1.74 and 1.75 Å (138° apart) and 1 Ca at 2.30 Å. O6 and O7 have 1 Al at 1.72 to 1.73 Å and 3 Ca at 2.33 to 2.47 Å. The shortest Ca–Al distance is 3.09 Å, Al–Al 3.23 Å and Ca–Ca 3.42 Å.", "Formation energy: −3.321 eV per atom, from fcc Ca (space group Fm-3m), fcc Al (space group Fm-3m) and O₂ molecules.", "Magnetism: no moments survive from a start with parallel spins.", "Band gap (r²SCAN+D3): 2.27 eV, direct, at Γ."]}, "run_times": {"this_calculation": ["The learned potential PET-MAD, first guess at the structure, which DFT may not use (59 atoms): 22 s on 4 vCPUs (AMD EPYC).", "r²SCAN+D3 single point, 2 runs (59 atoms): 15 s (16 k-points, spin-polarised) and 21 s (4×4×4 k-mesh) on 16 vCPUs (AMD EPYC).", "r²SCAN+D3 relaxation (59 atoms, 16 k-points, 5 steps): 19 s on 16 vCPUs (Intel Xeon).", "r²SCAN+D3 single point with band energies, 2 runs (59 atoms, 16 k-points): 22 s (bands at 3 k-points) and 38 s (bands at 14 k-points) on 16 vCPUs (AMD EPYC).", "s-dftd3, D3 dispersion energies at several volumes (59 atoms): 1 s on 4 vCPUs (AMD EPYC).", "Together these used 32 vCPU-minutes."]}}